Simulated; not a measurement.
{"formula": "YInS3", "space_group": "P2_1/m", "property": "relaxed structure and formation energy", "method": {"name": "r²SCAN+rVV10", "program": "dft", "known_error": "On compounds with a large volume per atom in our tests, it missed measured formation enthalpies by 0.06 eV per atom and volumes by 1.7% on average. Its competing phases and elements may have used any of our builds. Put on one zero, their energies agreed within 0.13 meV per atom in nine of ten, but about one magnetic run in fifty ended in another state."}, "notes": ["A learned potential took the relaxation's first steps, and DFT finished it. No distortion of lower symmetry was looked for, except any that an order of spins or orbitals brings, so the crystal may be unstable against one.", "The hull is built from a list of measured and predicted phases of these elements, in the same method. Most of those were relaxed by a learned potential and then loosely by DFT, which in a few left the potential's cell as it was.", "In our tests the cohesive energies of 22 transition metals missed by 0.4 eV per atom on average, and a compound carries its elements' errors in proportion.", "A label such as S1 counts that element's sites, in the structure's order.", "The formation energy is relative to hcp Y (ferromagnetic in r²SCAN+rVV10, unlike the real metal; the moments lower that metal by about 40 meV per Y atom), fcc In and orthorhombic S₈.", "Our list of phases has no other structure of this formula, so none was compared.", "The gap in r²SCAN+rVV10 is typically 20 to 30% too narrow, by our tests."], "values": {"formation_energy_eV_per_atom": -1.524, "energy_above_hull_meV_per_atom": 81, "cohesive_energy_eV_per_atom": 4.77, "band_gap_eV": 2.37, "gap_is_direct": false, "least_direct_gap_eV": 2.42, "density_g_per_cm3": 3.65, "volume_Å3_per_atom": 27.28, "magnetic_order": "none", "dimensions_of_bonding": 3, "is_polar": false, "nearest_neighbours_Å": {"In–S": 2.4, "Y–S": 2.68}, "neighbours": {"Y": "6 S at 2.68 to 2.83 Å [YS₆ octahedron, angles 81 to 104°]", "In": "5 S (4 at 2.40 to 2.62 and 1 at 2.94 Å)", "S1": "1 In at 2.62 Å and 3 Y (1 at 2.69 and 2 at 2.77 Å)", "S2": "3 In (2 at 2.49 and 1 at 2.94 Å, the nearest two 109° apart) and 1 Y at 2.83 Å", "S3": "1 In at 2.40 Å and 2 Y at 2.68 Å"}, "shortest_distances_of_other_pairs_Å": {"Y–In": 3.91}, "lowest_mixture_of_other_formulas": [{"formula": "Y3InS6", "space_group": "Pnnm", "share_of_atoms": 0.667, "formation_energy_eV_per_atom": -2.021, "structure_is_from": "the Materials Project"}, {"formula": "In2S3", "space_group": "I4_1/amd", "share_of_atoms": 0.333, "formation_energy_eV_per_atom": -0.772, "structure_is_from": "the Materials Project"}], "energy_above_that_mixture_meV_per_atom": 81}, "structure": {"cell": {"a": 6.703, "b": 4.049, "c": 10.337, "beta": 103.45}, "sites": [["Y", "2e", 0.0178, 0.25, 0.334], ["In", "2e", 0.479, 0.25, 0.8231], ["S", "2e", 0.2149, 0.25, 0.5923], ["S", "2e", 0.6863, 0.25, 0.107], ["S", "2e", 0.8098, 0.25, 0.7706]], "relaxed_in": "r²SCAN+rVV10", "before_relaxation": {"source": "a calculated one from the Alexandria database", "space_group": "P2_1/m", "cell": {"a": 6.809, "b": 4.089, "c": 10.491, "beta": 102.9}, "sites": [["Y", "2e", 0.0159, 0.25, 0.3335], ["In", "2e", 0.4746, 0.25, 0.8134], ["S", "2e", 0.208, 0.25, 0.5895], ["S", "2e", 0.6829, 0.25, 0.1122], ["S", "2e", 0.8083, 0.25, 0.7677]]}}, "notes_on_the_results": {"notes": ["Through its 6 S, Y shares edges with 4 Y and 2 In, and corners with 4 In. Through its 5 S, In shares edges with 2 Y and 2 In, and corners with 4 Y and 2 In (In–S–In 109°).", "The strongest bonds, judged by their lengths, form a three-dimensional network, which would be layers without the In–S bonds of 2.94 Å or more.", "The relaxed crystal is itself among the listed phases, one from Alexandria.", "No moments survive from a start with parallel spins.", "The band gap is indirect, from the zone-boundary point k = (0.5, 0, −0.5) to Γ. The least direct gap lies at Γ. Here k is in the reciprocal axes of the conventional cell."]}, "run_times": {"relaxation_and_ground_state": ["The learned potential PET-MAD, first guess at the structure, which DFT may not use (10 atoms): 10 s on 4 vCPUs (Intel Xeon).", "r²SCAN+rVV10 single point (10 atoms, 36 k-points, spin-polarised): 17 s on 4 vCPUs (AMD EPYC).", "r²SCAN+rVV10 relaxation, 2 runs (10 atoms): 8 s (144 k-points, 2 steps) and 16 s (36 k-points, 8 steps) on 16 vCPUs (AMD EPYC).", "r²SCAN+rVV10 single point with band energies (10 atoms, 36 k-points, bands at 83 k-points): 12 s on 16 vCPUs (AMD EPYC).", "r²SCAN+rVV10 single point with band energies (10 atoms, 36 k-points, bands at 10 k-points): 8 s on 4 vCPUs (AMD EPYC).", "Together these used 12 vCPU-minutes."]}}